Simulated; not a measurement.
{"series": "Si adatoms on faces of Co", "what_changes": "the face", "about": "These values are gathered from the members' own records, and the series may have further members that aren't given here. A pair of members is compared in the methods that have both. The methods disagree on it if two put it in opposite orders, each by more than any stated margin, and it's otherwise too close to tell if one is within that margin. Signs are counted likewise. A percentage is null where the mean size is within the margin. Agreement between methods doesn't show that they're right.", "quantities": [{"quantity": "barrier for hopping, in the easiest direction, in eV", "methods_and_checks": ["Plane-wave PAW in the DFT code. Sites and paths were searched on a learned potential that was corrected to each member's first method, and were converged in every semilocal one, while any hybrid's values are single points. A barrier for hopping is the highest saddle on the lowest route that was found from the adatom's lowest site to a copy of it, less that site's energy. On flat faces, mostly of metals, r²SCAN+rVV10's barriers have a median error of 26% against 87 measurements, which misses our mark of 20%."], "members": [{"member": "Co(0001)", "RPBE": 0.065, "r²SCAN+rVV10": 0.1}, {"member": "Co(10-10)", "RPBE": 0.369, "r²SCAN+rVV10": 0.262}, {"member": "fcc Co(100)", "note": "Its own record lists a doubt.", "RPBE": 0.762, "r²SCAN+rVV10": 0.784}, {"member": "fcc Co(111)", "RPBE": 0.053, "r²SCAN+rVV10": 0.115}], "agreement": {"margin": 0.02, "r²SCAN+rVV10 against RPBE": {"on_each_member's_sign": {"agree": 4, "disagree": 0}, "on_each_pair's_order": {"agree": 5, "disagree": 0, "too_close_to_tell": 1}, "mean_difference": 0.003, "mean_absolute_difference_as_percent_of_the_mean_size": 18.1, "mean_absolute_difference_in_changes_between_members_as_percent_of_their_mean_size": 21.4}}}, {"quantity": "adsorption energy, in eV", "methods_and_checks": ["Plane-wave PAW in the DFT code. Sites and paths were searched on a learned potential that was corrected to each member's first method, and were converged in every semilocal one, while any hybrid's values are single points. An adsorption energy is from the clean slab and the free atom, and is negative where the atom binds. Against 26 measured adsorption energies of metal atoms, nearly all on metals, r²SCAN+rVV10's median error is 26% (0.53 eV; always guessing the measured median gives 15%), and it binds too strongly in 21. That misses our mark of 10%."], "members": [{"member": "Co(0001)", "RPBE": -4.35, "r²SCAN+rVV10": -4.976}, {"member": "Co(10-10)", "RPBE": -4.979, "r²SCAN+rVV10": -5.504}, {"member": "fcc Co(100)", "note": "Its own record lists a doubt.", "RPBE": -4.916, "r²SCAN+rVV10": -5.332}, {"member": "fcc Co(111)", "RPBE": -4.342, "r²SCAN+rVV10": -5.129}], "agreement": {"margin": 0.02, "r²SCAN+rVV10 against RPBE": {"on_each_member's_sign": {"agree": 4, "disagree": 0}, "on_each_pair's_order": {"agree": 5, "disagree": 0, "too_close_to_tell": 1}, "mean_difference": -0.588, "mean_absolute_difference_as_percent_of_the_mean_size": 12.7, "mean_absolute_difference_in_changes_between_members_as_percent_of_their_mean_size": 49.0}}}]}